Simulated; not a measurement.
{"formula": "Ba4InNbO8", "space_group": "Cmmm", "property": "Seebeck coefficient against doping and temperature", "of": {"carriers": "holes"}, "method": {"name": "Boltzmann equation at a constant relaxation time, on r²SCAN's bands with spin–orbit coupling", "program": "The DFT code and BoltzTraP2 26.3.1", "known_error": "In our only tests with gaps over 1 eV in r²SCAN, on three oxides and TiCoSb, whose gaps reach 2.2 eV, it fell short of all 14 measured coefficients, typically by a third."}, "notes": ["BoltzTraP2 interpolated the bands from 123 k-points that symmetry leaves distinct, and misses further points near the edges by about 2 meV.", "Each mass is that of one parabolic band with as many holes and the same conductivity or Seebeck coefficient.", "The values without an axis are for grains of all orientations side by side.", "While one sign of carrier conducts, the coefficient depends on how the relaxation time changes with energy, and not on its length. The second set of values has scattering in proportion to the density of states, which in doped crystals missed measurements by more, nearly always falling short, and sometimes had the wrong sign.", "Doping only moves the Fermi level in the static crystal's bands, which is crude at 10²¹ per cm³. Phonon drag and polarons are left out, and whether the crystal can be so doped or so heated isn't calculated.", "The remaining notes are on the crystal's structure and ground state.", "In a wide-gap oxide of Ti, V, Nb, Ta, Mo or W, the gap in r²SCAN is typically 0 to 15% below the measured edge of absorption, by our tests."], "caution": "Some of these results are doubtful; see the notes after them.", "values": {"net_doping_per_cm3": [1e+18, 1e+19, 1e+20, 1e+21], "seebeck_coefficient_microvolt_per_K": {"300 K": [643, 447, 268, 143], "600 K": [800, 602, 406, 224], "900 K": [862, 663, 466, 272]}, "seebeck_coefficient_with_scattering_by_density_of_states_microvolt_per_K": {"300 K": [519, 322, 137, 12], "600 K": [666, 468, 273, 102], "900 K": [754, 555, 358, 174]}, "seebeck_coefficient_by_axis_microvolt_per_K": {"a": {"300 K": [667, 471, 289, 149], "600 K": [806, 608, 411, 225], "900 K": [859, 661, 463, 268]}, "b": {"300 K": [604, 408, 227, 104], "600 K": [767, 569, 374, 201], "900 K": [848, 650, 453, 264]}, "c": {"300 K": [638, 442, 265, 157], "600 K": [808, 610, 415, 234], "900 K": [873, 675, 477, 284]}}, "conductivity_over_relaxation_time_1e18_per_ohm_m_s": {"300 K": [0.011, 0.11, 1.1, 8.0], "600 K": [0.0064, 0.064, 0.63, 5.6], "900 K": [0.0047, 0.047, 0.46, 4.4]}, "conductivity_over_relaxation_time_by_axis_1e18_per_ohm_m_s": {"a": {"300 K": [0.016, 0.16, 1.5, 13], "600 K": [0.01, 0.1, 1.0, 9.2], "900 K": [0.0075, 0.075, 0.74, 7.0]}, "b": {"300 K": [0.0085, 0.084, 0.75, 4.3], "600 K": [0.0035, 0.035, 0.34, 2.7], "900 K": [0.0023, 0.023, 0.23, 2.1]}, "c": {"300 K": [0.0095, 0.094, 0.87, 6.5], "600 K": [0.0055, 0.055, 0.54, 4.9], "900 K": [0.0042, 0.042, 0.42, 4.0]}}, "fermi_level_below_the_valence_band_top_eV": {"300 K": [-0.12, -0.06, 0.01, 0.09], "600 K": [-0.33, -0.21, -0.09, 0.03], "900 K": [-0.58, -0.4, -0.22, -0.04]}, "conductivity_mass_in_electron_masses": {"300 K": [2.5, 2.5, 2.7, 3.5], "600 K": [4.4, 4.4, 4.5, 5.0], "900 K": [6.0, 6.0, 6.1, 6.4]}, "seebeck_mass_in_electron_masses": {"300 K": [3.2, 3.2, 3.7, 5.7], "600 K": [5.4, 5.4, 5.4, 5.9], "900 K": [5.8, 5.8, 5.8, 5.9]}, "highest_power_factor_over_relaxation_time_1e10_W_per_m_K2_s": {"300 K": 16, "600 K": 28, "900 K": 32}, "doping_at_that_power_factor_per_cm3": {"300 K": 1e+21, "600 K": 1e+21, "900 K": 1e+21}, "seebeck_coefficient_at_that_power_factor_microvolt_per_K": {"300 K": 143, "600 K": 224, "900 K": 272}, "gap_of_these_bands_eV": 3.62}, "structure": {"cell": {"a": 5.885, "b": 13.357, "c": 5.899}, "sites": [["Ba", "4i", 0, 0.3535, 0], ["Ba", "4j", 0, 0.1455, 0.5], ["In", "2a", 0, 0, 0], ["Nb", "2c", 0.5, 0, 0.5], ["O", "4i", 0, 0.161, 0], ["O", "4j", 0, 0.3482, 0.5], ["O", "8o", 0.261, 0, 0.2637]], "relaxed_in": "r²SCAN", "starting_structure": "a guess, made by putting other elements into another crystal's structure, and relaxing or resizing it with learned potentials"}, "ground_state": {"method": "r²SCAN", "program": "dft", "energy_above_hull_meV_per_atom": 0, "magnetic_order": "none"}, "notes_on_the_results": {"notes": ["The bands have a gap of 3.62 eV, against a gap of 3.62 eV without spin–orbit coupling.", "Within 0.3 eV of their top, the valence bands have maxima at the zone-boundary point k = (0, 1, 0.5) (one valley), at the zone-boundary point k = (0, 1, 0) (one valley, 0.07 eV lower), at the zone-boundary point k = (0.5, 0.5, 0) (2 valleys, 0.09 eV lower), at Γ (one valley, 0.10 eV lower) and further off at other points. Here k is in the reciprocal axes of the conventional cell. Valleys with a barrier of under 15 meV between them count as one.", "The highest power factor is sought among the dopings of 10¹⁷ to 10²¹ per cm³ that give the coefficient the carriers' own sign, and leave the Fermi level within 0.5 eV of the gap. At 300, 600 and 900 K it is still rising at one of those limits."]}, "run_times": {"this_property": ["r²SCAN+SOC single point with band energies, 2 runs (14 atoms, 36 k-points): 15 s (bands at 42 k-points) and 33 s (bands at 121 k-points) on 16 vCPUs (AMD EPYC).", "BoltzTraP2, band interpolation and Boltzmann transport (14 atoms, 16 bands, 123 irreducible k-points): 6 s on 4 vCPUs (AMD EPYC).", "BoltzTraP2, band interpolation and search for valleys (14 atoms, 16 bands, 123 irreducible k-points): 3 s on 4 vCPUs (AMD EPYC).", "Together these used 13 vCPU-minutes."]}}